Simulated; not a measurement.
{"formula": "ScMgAg3", "space_group": "Cmcm", "property": "relaxed structure and formation energy", "method": {"name": "r²SCAN", "program": "dft", "known_error": "On alloys and other crystals with few anions or none in our tests, it missed measured formation enthalpies by 0.05 eV per atom and volumes by 1.5% on average. Its competing phases and elements may have used any of our builds. Put on one zero, their energies agreed within 0.13 meV per atom in nine of ten, but about one magnetic run in fifty ended in another state."}, "notes": ["A learned potential took the relaxation's first steps, and DFT finished it. No distortion of lower symmetry was looked for, except any that an order of spins or orbitals brings, so the crystal may be unstable against one.", "The hull is built from a list of measured and predicted phases of these elements, in the same method. Most of those were relaxed by a learned potential and then loosely by DFT, which in a few left the potential's cell as it was.", "In our tests the cohesive energies of 22 transition metals missed by 0.4 eV per atom on average, and a compound carries its elements' errors in proportion.", "The states at the Fermi level are averaged over about 0.1 eV.", "A label such as Ag1 counts that element's sites, in the structure's order.", "The formation energy is relative to hcp Sc (ferromagnetic in r²SCAN, unlike the real metal; the moments lower that metal by about 40 meV per Sc atom), hcp Mg and fcc Ag.", "Our list of phases has no other structure of this formula, so none was compared."], "values": {"formation_energy_eV_per_atom": -0.223, "energy_above_hull_meV_per_atom": 36, "cohesive_energy_eV_per_atom": 3.09, "band_gap_eV": 0.0, "states_at_fermi_level_per_eV_per_atom": 0.51, "unenhanced_sommerfeld_coefficient_mJ_per_K2_per_mol_of_atoms": 1.2, "density_g_per_cm3": 7.09, "volume_Å3_per_atom": 18.41, "magnetic_order": "none", "dimensions_of_bonding": 3, "is_polar": false, "nearest_neighbours_Å": {"Mg–Ag": 2.85, "Sc–Ag": 2.87}, "neighbours": {"Sc": "9 Ag at 2.87 to 3.00 Å and 1 Mg at 3.22 Å", "Mg": "9 Ag at 2.85 to 2.97 Å and 1 Sc at 3.22 Å", "Ag1": "3 Mg (2 at 2.85 and 1 at 2.97 Å), 5 Ag (2 at 2.86, 2 at 2.87 and 1 at 3.09 Å) and 2 Sc at 2.88 Å", "Ag2": "4 Sc (2 at 2.91 and 2 at 2.92 Å), 4 Mg (2 at 2.93 and 2 at 2.95 Å) and 6 Ag (1 at 3.09, 1 at 3.11 and 4 at 3.46 Å)", "Ag3": "2 Mg at 2.86 Å, 5 Ag (2 at 2.86, 2 at 2.87 and 1 at 3.11 Å) and 3 Sc (2 at 2.87 and 1 at 3.00 Å)"}, "lowest_mixture_of_other_formulas": [{"formula": "ScAg2", "space_group": "I4/mmm", "share_of_atoms": 0.6, "formation_energy_eV_per_atom": -0.292, "structure_is_from": "the Materials Project"}, {"formula": "MgAg", "space_group": "Pm-3m", "share_of_atoms": 0.4, "formation_energy_eV_per_atom": -0.211, "structure_is_from": "the Materials Project"}], "energy_above_that_mixture_meV_per_atom": 36}, "structure": {"cell": {"a": 4.898, "b": 15.392, "c": 4.883}, "sites": [["Sc", "4c", 0, 0.1466, 0.25], ["Mg", "4c", 0, 0.3557, 0.25], ["Ag", "4c", 0, 0.5485, 0.25], ["Ag", "4c", 0, 0.7491, 0.25], ["Ag", "4c", 0, 0.9515, 0.25]], "relaxed_in": "r²SCAN", "before_relaxation": {"source": "a calculated one from the Alexandria database", "space_group": "Cmcm", "cell": {"a": 4.94, "b": 15.495, "c": 4.928}, "sites": [["Sc", "4c", 0, 0.1468, 0.25], ["Mg", "4c", 0, 0.3551, 0.25], ["Ag", "4c", 0, 0.549, 0.25], ["Ag", "4c", 0, 0.7491, 0.25], ["Ag", "4c", 0, 0.9508, 0.25]]}}, "notes_on_the_results": {"notes": ["No lower state came from starting with parallel or opposed spins."]}, "run_times": {"relaxation_and_ground_state": ["The learned potential PET-MAD, first guess at the structure, which DFT may not use (10 atoms): 11 s on 4 vCPUs (AMD EPYC).", "r²SCAN single point, 8 runs (10 atoms): from 10 s (192 k-points, light settings) to 36 s (480 k-points) on 4 vCPUs, summing to 2.7 min.", "r²SCAN single point, 4 runs (20 atoms, spin-polarised, light settings): from 15 s (100 k-points) to 33 s (96 k-points) on 16 vCPUs (AMD EPYC), summing to 80 s.", "r²SCAN relaxation (10 atoms, 224 k-points, 5 steps): 10 s on 16 vCPUs (AMD EPYC).", "r²SCAN single point with band energies (10 atoms, 240 k-points, bands at 238 k-points): 10 s on 16 vCPUs (AMD EPYC).", "Together these used 38 vCPU-minutes."]}}